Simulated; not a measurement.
{"formula": "Cs2SnGeBr6", "space_group": "Fm-3m", "property": "electric field gradients and quadrupole couplings", "method": {"name": "r²SCAN+rVV10", "program": "dft", "known_error": "In our tests on 74 crystals, 83 quadrupole couplings of various elements lay typically 10% from the measured ones, and within 25% four times in five, though small ones can be far off."}, "notes": ["The gradients are for atoms at rest. Vzz is the tensor's principal value of largest size. A coupling is the size of eQVzz/h, for the isotope's tabulated quadrupole moment Q (Stone, IAEA, INDC(NDS)-0833, 2021).", "Spin–orbit coupling is left out, which can move the gradients at and beside Sn. In our tests it moved some heavy elements' by next to nothing, and Bi's in Bi₂Se₃ by over half.", "The remaining notes are on the crystal's structure and ground state.", "With spin–orbit coupling a gap in r²SCAN+rVV10 is usually too narrow, so it needn't be nearer the real one than the gap without."], "caution": "The crystal's structure or ground state is in some doubt; see the notes after the results.", "values": {"sites": {"Cs": {"Vzz_1e21_V_per_m2": 0.0}, "Sn": {"Vzz_1e21_V_per_m2": 0.0}, "Ge": {"Vzz_1e21_V_per_m2": 0.0}, "Br": {"Vzz_1e21_V_per_m2": 26.4, "asymmetry": 0.0, "Vzz_axis": "along ⟨100⟩ (along its bonds to Ge and Sn)", "isotope": "79Br", "quadrupole_coupling_size_MHz": 197, "highest_NQR_line_MHz": 98.6}}}, "structure": {"cell": {"a": 11.257}, "sites": [["Cs", "8c", 0.25, 0.25, 0.25], ["Sn", "4a", 0, 0, 0], ["Ge", "4b", 0.5, 0.5, 0.5], ["Br", "24e", 0.256, 0, 0]], "relaxed_in": "r²SCAN+rVV10", "starting_structure": "a calculated one from the Alexandria database"}, "ground_state": {"method": "r²SCAN+rVV10", "program": "dft", "energy_above_hull_meV_per_atom": 20, "magnetic_order": "none"}, "notes_on_the_results": {"notes": ["Among the atoms of Br, Vzz lies along 3 different directions.", "By Löwdin's projections, Br's p orbital along the axis of Vzz holds 1.60 electrons, and the two across it 1.88 each on average. These counts move charge from anions to cations, so they compare only between sites with like neighbours, and to about 0.03 electron. In our tests such counts followed large changes of a gradient, but not always those of about 10%.", "The remaining notes are on the crystal's structure and ground state.", "In r²SCAN+rVV10, a gap as narrow as this crystal's is often half the real one, or less."]}, "run_times": {"this_property": ["r²SCAN+rVV10 single point with electric field gradients (10 atoms, 5×5×5 k-mesh): 30 s on 4 vCPUs (Intel Xeon).", "r²SCAN+rVV10 single point (10 atoms, 5×5×5 k-mesh): 31 s on 4 vCPUs (Intel Xeon).", "Together these used 4.1 vCPU-minutes."]}}